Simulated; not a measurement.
{"formula": "YB4", "space_group": "P4/mbm", "property": "relaxed structure and ground state", "method": {"name": "PBE+D3", "program": "dft", "in_general": "The crystal is relaxed with density functional theory in a plane-wave PAW code, using PBE+D3, with spin. That is PBE, a GGA functional, with the D3(BJ) correction for dispersion forces. DFT starts from a learned potential's guess (PET-MAD or PET-OMat) where that lies near the starting structure, and from the starting structure too where the guess goes far. A few collinear magnetic orders are tried wherever a moment survives, and the relaxation keeps the starting symmetry unless such an order lowers it. All this is at 0 K, for perfectly ordered crystals, without zero-point energy, spin–orbit coupling or a Hubbard U."}, "structure": {"cell": {"a": 7.049, "c": 3.986}, "sites": [["Y", "4g", 0.1824, 0.6824, 0], ["B", "4e", 0, 0, 0.203], ["B", "4h", 0.4131, 0.9131, 0.5], ["B", "8j", 0.0388, 0.1765, 0.5]], "relaxed_in": "PBE+D3", "starting_structure": "a calculated one from the Materials Project", "before_relaxation": {"space_group": "P4/mbm", "cell": {"a": 7.104, "c": 4.019}, "sites": [["Y", "4g", 0.1823, 0.6823, 0], ["B", "4e", 0, 0, 0.203], ["B", "4h", 0.4128, 0.9128, 0.5], ["B", "8j", 0.0383, 0.1758, 0.5]]}}, "values": {"volume_Å3_per_atom": 9.9, "density_g_per_cm3": 4.43, "formation_energy_eV_per_atom": -0.64, "band_gap_eV": 0.0, "magnetic_order": "none"}, "notes_on_the_results": {"notes": ["Relaxed YB₄: space group P4/mbm, 20 atoms in the primitive cell, 9.90 Å³ per atom, 4.43 g/cm³", "Neighbours: Y has 18 B at 2.71 to 3.04 Å and 5 Y (1 at 3.64 and 4 at 3.65 Å). B1 has 5 B (1 at 1.62 and 4 at 1.74 Å) and 4 Y at 2.71 Å. B2 has 3 B (2 at 1.70 and 1 at 1.73 Å) and 6 Y (4 at 2.83 and 2 at 3.04 Å). B3 has 5 B (1 at 1.70, 2 at 1.74 and 2 at 1.80 Å) and 4 Y (2 at 2.72 and 2 at 2.80 Å).", "Formation energy: −0.640 eV per atom, from hcp Y (space group P6_3/mmc) and α-rhombohedral B (space group R-3m).", "Magnetism: no moments survive from a start with parallel spins.", "Band gap (PBE+D3): none, so it is a metal. Its electrons could fill whole bands, but these overlap the next by at least 0.85 eV. The density of states at the Fermi level, averaged over about 0.1 eV, is 0.10 per eV per atom."]}, "run_times": {"this_calculation": ["PBE+D3 single point, 4 runs (20 atoms): from 5 s (160 k-points, light settings) to 9 s (448 k-points) on 4 vCPUs (AMD EPYC), summing to 27 s.", "PBE+D3 relaxation (20 atoms, 180 k-points, 6 steps): 4 s on 16 vCPUs (AMD EPYC).", "PBE+D3 single point with band energies (20 atoms, 216 k-points, bands at 138 k-points): 21 s on 16 vCPUs (Intel Xeon).", "s-dftd3, D3 dispersion energies at several volumes (20 atoms): 1 s on 4 vCPUs (Intel Xeon).", "Together these used 8.5 vCPU-minutes."]}}